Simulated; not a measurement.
{"formula": "HfTaMn", "space_group": "Imma", "property": "plasma frequency and Fermi velocity", "method": {"name": "r²SCAN", "program": "The DFT code and BoltzTraP2 26.3.1", "known_error": "In our tests on 28 metals, its plasma frequencies missed the measured ones by 13% in the median and were mostly too high, most of all in the magnets Fe and FeSn, at 1.7 and 2.6 times the measured."}, "notes": ["BoltzTraP2 interpolated the bands from 749 irreducible k-points. The sums over the Fermi surface are at 300 K, without spin–orbit coupling. The plasma frequency is Drude's, unscreened. All electrons are taken to have one mean free path λ, which isn't calculated. Correlations that make electrons heavier are left out.", "These are the figures of the magnetic order that is given, and can change much with that order.", "The remaining notes are on the crystal's structure and ground state.", "r²SCAN can give a metal moments that are too large, or that the real one lacks, and can choose the wrong order."], "caution": "The crystal's structure or ground state is in some doubt; see the notes after the results.", "values": {"plasma_frequency_eV": 3.55, "rms_fermi_velocity_1e5_m_per_s": 3.26, "resistivity_times_mean_free_path_1e-16_ohm_m2": 13.9, "lowest_plasma_frequency_eV": 3.01, "highest_plasma_frequency_eV": 4.19, "resistivity_times_mean_free_path_along_best_axis_1e-16_ohm_m2": 10.5, "resistivity_times_mean_free_path_along_worst_axis_1e-16_ohm_m2": 18.6, "spin_polarisation_of_current_percent": 25}, "structure": {"cell": {"a": 5.321, "b": 5.465, "c": 7.144}, "sites": [["Hf", "4e", 0, 0.25, 0.6183], ["Ta", "4a", 0, 0, 0], ["Mn", "4c", 0.25, 0.25, 0.25]], "relaxed_in": "r²SCAN", "starting_structure": "a calculated one from the Alexandria database"}, "ground_state": {"method": "r²SCAN", "program": "dft", "energy_above_hull_meV_per_atom": 38, "magnetic_order": "ferromagnetic", "kind_of_order_is_decided_in_this_method": false}, "notes_on_the_results": {"notes": ["The plasma frequency is 4.19 eV along b, 3.33 along a and 3.01 along c, with a root mean square of 3.55.", "The resistivity times λ is 10.5 × 10⁻¹⁶ Ω m² along b, 15.2 along a and 18.6 along c, with a harmonic mean of 13.9.", "The mean plasma frequency is 2.81 eV for the majority spin and 2.17 eV for the minority spin, which add in squares. In these sums the two spins have 0.34 and 0.44 states per eV and atom, with root-mean-square velocities of 3.90 and 2.65 × 10⁵ m/s. With one relaxation time, the current's spin polarisation is 25%, in favour of the majority spin.", "The remaining notes are on the crystal's structure and ground state.", "The magnetic order is undecided, since the lowest states are too close to rank with confidence."]}, "run_times": {"this_property": ["r²SCAN single point with band energies, 5 runs (6 atoms, 1,008 k-points, spin-polarised): from 17 s (bands at 125 k-points) to 34 s (bands at 749 k-points) on 16 vCPUs (AMD EPYC), summing to 2.1 min.", "BoltzTraP2, band interpolation and Boltzmann transport, 3 runs (6 atoms): from 7 s (13 bands, 125 irreducible k-points) to 10 s (14 bands, 749 irreducible k-points) on 4 vCPUs (Intel Xeon), summing to 27 s.", "Together these used 35 vCPU-minutes."]}}